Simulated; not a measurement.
{"formula": "LiNp5S8", "space_group": "P1", "property": "Bader charges", "method": {"name": "r²SCAN, with Bader's analysis of the density", "program": "our DFT code", "known_error": "In our tests on over 100 crystals, our DFT code's and VASP's mean charges of an element differed by 0.01 e in the median, and by about 0.3 e at most, in perchlorates, where our DFT code's match a calculation with all the electrons."}, "notes": ["A Bader charge is not an oxidation state: in a salt it's usually smaller, and in an alloy it also counts how the atoms share the space.", "Our own script averages the atoms' charges, and gives any maximum of the density on a bond between two like atoms of a non-metal or metalloid to those atoms.", "The values leave out spin–orbit coupling.", "The remaining notes are on the crystal's structure and ground state.", "A partly filled 5f shell has several states in r²SCAN, and a calculation can end in one that is up to 0.1 eV per atom above the lowest, with another gap and another ranking of the magnetic orders. An order of the 5f electrons can distort a crystal far more here than it really does: in our tests it strained a cubic one by 3.5%.", "The ground state's moments on neptunium are the spins alone, without the orbital moments that spin–orbit coupling brings. The real moments on neptunium, and their order, may be quite different, or they may vanish.", "r²SCAN puts the filled 5f levels of neptunium too high and the empty ones too low, so the real gap may be much wider than r²SCAN's.", "With spin–orbit coupling a gap in r²SCAN is usually too narrow, so it needn't be nearer the real one than the gap without.", "r²SCAN can choose the wrong magnetic order, or give one to a crystal that really has none."], "caution": "The crystal's structure or ground state is in some doubt; see the notes after the results.", "structure": {"cell": {"a": 7.328, "b": 7.336, "c": 7.342, "alpha": 109.7, "beta": 108.71, "gamma": 109.55}, "sites": [["Li", "1a", 0, 0, 0], ["Np", "1a", 0.1568, 0.8814, 0.5304], ["Np", "1a", 0.2854, 0.5058, 0.7849], ["Np", "1a", 0.5369, 0.6192, 0.412], ["Np", "1a", 0.6597, 0.1234, 0.2743], ["Np", "1a", 0.7938, 0.3873, 0.9174], ["S", "1a", 0.0631, 0.3987, 0.3089], ["S", "1a", 0.2755, 0.7485, 0.1691], ["S", "1a", 0.4143, 0.2593, 0.0108], ["S", "1a", 0.4311, 0.2654, 0.528], ["S", "1a", 0.5511, 0.9041, 0.8], ["S", "1a", 0.7668, 0.761, 0.1551], ["S", "1a", 0.9109, 0.1114, 0.6513], ["S", "1a", 0.925, 0.6177, 0.6714]], "relaxed_in": "r²SCAN", "starting_structure": "a calculated one from the Alexandria database"}, "values": {"mean_charges_e": {"Li": 0.92, "Np": 1.85, "S": -1.27}, "mean_basin_volumes_Å3": {"Li": 4.3, "Np": 20.0, "S": 25.2}}, "ground_state": {"method": "r²SCAN", "program": "our DFT code", "energy_above_hull_meV_per_atom": 23, "magnetic_order": "ferromagnetic", "kind_of_order_is_decided_in_this_method": false}, "notes_on_the_results": {"notes": ["The remaining notes are on the crystal's structure and ground state.", "The crystal's relaxation began in space group I-4 with 14 atoms in the primitive cell, and didn't keep that symmetry.", "The magnetic order is undecided, since an order that lay near or below parallel spins in rougher runs has no final run on this structure."]}, "run_times": {"this_property": ["Our DFT code, r²SCAN single point with Bader charges, with its SCF unconverged (14 atoms, 6×6×6 k-mesh, spin-polarised): 18 min on 16 vCPUs (Intel Xeon).", "Our DFT code, r²SCAN single point with Bader charges (14 atoms, 6×6×6 k-mesh, spin-polarised): 26 min on 16 vCPUs (Intel Xeon).", "Together these used 12 vCPU-hours."]}}